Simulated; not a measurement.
{"formula": "Mn3OF8", "space_group": "Cc", "property": "electric field gradients and quadrupole couplings", "method": {"name": "r²SCAN+U (U = 1.7 eV on Mn)", "program": "dft", "known_error": "In our tests on 74 crystals, none a known magnet or with a U, 83 quadrupole couplings lay typically 10% from the measured ones, but small ones can be far off, and in four salts with nearly degenerate d orbitals Fe's Mössbauer splittings were mostly 1.6 to 3 times too large."}, "notes": ["The gradients are for atoms at rest. Vzz is the tensor's principal value of largest size. A coupling is the size of eQVzz/h, for the isotope's tabulated quadrupole moment Q (Stone, IAEA, INDC(NDS)-0833, 2021). A site's number counts its element's sites in the structure's order.", "The gradients are those of the magnetic state, whose order, uneven filling of the orbitals or slight distortion can give a site a gradient or an asymmetry that the structure's symmetry forbids. Where it makes a site's atoms differ, the largest is given. An NQR line leaves out the hyperfine field of that order, which would split it.", "The remaining notes are on the crystal's structure and ground state.", "In our tests on five chlorides and bromides, the gap in r²SCAN with a U was up to 1.5 eV too narrow. We have tested no fluoride, whose gap may be several eV too narrow.", "r²SCAN+U can choose the wrong magnetic order, or give one to a crystal that really has none."], "caution": "Some of these results are doubtful; see the notes after them.", "structure": {"cell": {"a": 8.558, "b": 4.969, "c": 13.345, "beta": 91.76}, "sites": [["Mn", "4a", 0, 0.0183, 0], ["Mn", "4a", 0.1625, 0.4559, 0.1554], ["Mn", "4a", 0.3282, 0.0352, 0.827], ["O", "4a", 0.1532, 0.1726, 0.0783], ["F", "4a", 0.0075, 0.3492, 0.2366], ["F", "4a", 0.0251, 0.3459, 0.5813], ["F", "4a", 0.1537, 0.0985, 0.4113], ["F", "4a", 0.1885, 0.2239, 0.7453], ["F", "4a", 0.3087, 0.2863, 0.2416], ["F", "4a", 0.329, 0.3908, 0.5849], ["F", "4a", 0.3515, 0.3452, 0.9121], ["F", "4a", 0.4646, 0.1476, 0.4077]], "relaxed_in": "r²SCAN+U (U = 1.7 eV on Mn)", "starting_structure": "a calculated one from the Materials Project"}, "values": {"sites": {"Mn1": {"Vzz_1e21_V_per_m2": -3.15, "asymmetry": 0.77, "Vzz_axis": "at 74° to its shortest bond (to O)", "isotope": "55Mn", "quadrupole_coupling_size_MHz": 25.1, "highest_NQR_line_MHz": 6.91}, "Mn2": {"Vzz_1e21_V_per_m2": -3.72, "asymmetry": 0.53, "Vzz_axis": "towards a neighbouring O", "isotope": "55Mn", "quadrupole_coupling_size_MHz": 29.7, "highest_NQR_line_MHz": 8.49}, "Mn3": {"Vzz_1e21_V_per_m2": 6.04, "asymmetry": 0.75, "Vzz_axis": "towards a neighbouring F", "isotope": "55Mn", "quadrupole_coupling_size_MHz": 48.2, "highest_NQR_line_MHz": 13.3}, "O": {"Vzz_1e21_V_per_m2": -11.9, "asymmetry": 0.83, "isotope": "17O", "quadrupole_coupling_size_MHz": 7.34, "highest_NQR_line_MHz": 2.0}, "F1": {"Vzz_1e21_V_per_m2": 17.1, "asymmetry": 0.13}, "F2": {"Vzz_1e21_V_per_m2": 16.5, "asymmetry": 0.13}, "F3": {"Vzz_1e21_V_per_m2": 12.7, "asymmetry": 0.27}, "F4": {"Vzz_1e21_V_per_m2": 14.4, "asymmetry": 0.27}, "F5": {"Vzz_1e21_V_per_m2": 14.6, "asymmetry": 0.31}, "F6": {"Vzz_1e21_V_per_m2": 15.1, "asymmetry": 0.26}, "F7": {"Vzz_1e21_V_per_m2": 13.2, "asymmetry": 0.29}, "F8": {"Vzz_1e21_V_per_m2": 15.6, "asymmetry": 0.13}}}, "ground_state": {"method": "r²SCAN+U", "program": "dft", "energy_above_hull_meV_per_atom": 53, "magnetic_order": "ferromagnetic"}, "notes_on_the_results": {"notes": ["By Löwdin's projections, Mn1's d orbitals hold 4.89 electrons, and dxy + dx²−y² − (dxz + dyz)/2 − dz² is −0.32, with z along the axis of Vzz; Mn2's d orbitals hold 4.82 electrons, and dxy + dx²−y² − (dxz + dyz)/2 − dz² is −0.20, with z along the axis of Vzz; Mn3's d orbitals hold 4.83 electrons, and dxy + dx²−y² − (dxz + dyz)/2 − dz² is +0.44, with z along the axis of Vzz. These counts move charge from anions to cations, so they compare only between sites with like neighbours, and to about 0.03 electron. A positive imbalance makes Vzz more positive, but uneven p orbitals, which aren't counted, often outweigh it.", "Where the asymmetry is near 1, Vzz's sign and axis say little.", "The remaining notes are on the crystal's structure and ground state.", "The electrons with a U may settle in several states, and this is the lowest that a search found in this cell."]}, "run_times": {"this_property": ["r²SCAN+U single point with electric field gradients (24 atoms, 144 k-points, spin-polarised): 72 s on 16 vCPUs (AMD EPYC).", "r²SCAN+U single point (24 atoms, 144 k-points, spin-polarised): 74 s on 16 vCPUs (AMD EPYC).", "Together these used 39 vCPU-minutes."]}}